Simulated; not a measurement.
{"formula": "HoRh", "space_group": "Pm-3m", "property": "relaxed structure and ground state", "method": {"name": "r²SCANh", "program": "our DFT code", "in_general": "The crystal is relaxed with density functional theory in our DFT code, a plane-wave PAW code, using r²SCANh, a hybrid of r²SCAN with a tenth of exact exchange, with spin. DFT starts from a learned potential's guess (PET-MAD or PET-OMat) where that lies near the starting structure, and from the starting structure too where the guess goes far. A few collinear magnetic orders are tried wherever a moment survives, and the relaxation keeps the starting symmetry unless such an order lowers it. All this is at 0 K, for perfectly ordered crystals, without zero-point energy, spin–orbit coupling, a Hubbard U or long-range dispersion forces. Here r²SCAN relaxes each crystal first and searches its magnetic orders. r²SCANh then relaxes it again on a coarser k-mesh, and its energy is corrected to the usual mesh by the change that r²SCAN shows between the two. That leaves an error of about 2 meV per atom in an insulator, and up to 20 in a metal. Where both functionals give a crystal no moments and a gap of over 0.15 eV, and r²SCAN shows that the coarser mesh displaces its structure, that is corrected in the same way.", "caveats": ["Holding 4f in the core can leave false steps in formation energy against La and Lu, which keep it in the valence. We haven't measured them in r²SCANh. A frozen 4f shell overstates the lanthanides' contraction. In our r²SCAN tests against measured cells, insulators' volumes were typically 2% too large with Pr or Nd and 1 to 2% too small with Dy to Tm, against 0.5% too large with Y, La or Lu.", "Our PAW files hold the 4f electrons of Ho in the core, as those of a trivalent ion, so its 4f moments and levels are left out unless a method treats that shell by name."]}, "notes": ["Ho is calculated as trivalent, with its 4f electrons held in the core, so their moment and levels are left out. Its PAW file is pslibrary's, regenerated by Quantum ESPRESSO 7.5's atomic code with an added f projector that was set by agreement with VASP.", "Holding 4f in the core can leave false steps in formation energy against La and Lu, which keep it in the valence. We haven't measured them in r²SCANh. A frozen 4f shell overstates the lanthanides' contraction. In our r²SCAN tests against measured cells, insulators' volumes were typically 2% too large with Pr or Nd and 1 to 2% too small with Dy to Tm, against 0.5% too large with Y, La or Lu.", "r²SCANh began from r²SCAN's result, and ran on a coarser k-mesh. Its energy is corrected to the usual mesh by the change that r²SCAN shows between the two, which in a metal leaves it uncertain by 5 to 20 meV per atom."], "values": {"volume_Å3_per_atom": 19.22, "density_g_per_cm3": 11.57, "formation_energy_eV_per_atom": -1.059, "band_gap_eV": 0.0, "magnetic_order_without_4f_moments": "none"}, "structure": {"cell": {"a": 3.375}, "sites": [["Ho", "1a", 0, 0, 0], ["Rh", "1b", 0.5, 0.5, 0.5]], "relaxed_in": "r²SCANh", "starting_structure": "a measured one from the Crystallography Open Database", "before_relaxation": {"space_group": "Pm-3m", "cell": {"a": 3.377}, "sites": [["Ho", "1a", 0, 0, 0], ["Rh", "1b", 0.5, 0.5, 0.5]]}}, "measured": ["Measured at an unlisted temperature: a = 3.377 Å (Chamard-Bois et al., Solid State Communications 10, 685, 1972; COD 1523385). The relaxed volume is 0.2% smaller."], "notes_on_the_results": {"notes": ["Relaxed HoRh: space group Pm-3m, 2 atoms in the primitive cell, 19.22 Å³ per atom, 11.57 g/cm³", "Neighbours: Ho has 8 Rh at 2.92 Å and 6 Ho at 3.38 Å. Rh has 8 Ho at 2.92 Å and 6 Rh at 3.38 Å.", "Formation energy: −1.059 eV per atom, from hcp Ho (space group P6_3/mmc, with weak ferromagnetic 5d moments in r²SCANh) and fcc Rh (space group Fm-3m).", "Magnetism: no moments. Ho's 4f moment is left out, since its 4f electrons are held in the core. No lower state with moments came from a search in r²SCAN, or from a start with high spins in r²SCANh.", "r²SCAN had relaxed the crystal to 19.31 Å³ per atom.", "Band gap (r²SCANh): none, so it is a metal."]}, "run_times": {"this_calculation": ["Our DFT code, r²SCAN single point, 6 runs (2 atoms): from 1 s (1,372 k-points, light settings) to 7 s (1,372 k-points, spin-polarised, light settings) on 4 vCPUs, summing to 22 s.", "Our DFT code, r²SCAN relaxation, 3 runs (2 atoms): from 10 s (5,488 k-points, 4 steps) to 40 s (2,916 k-points, spin-polarised, 5 steps) on 4 vCPUs, summing to 74 s.", "Our DFT code, r²SCANh single point, 3 runs (2 atoms, 1,024 k-points): from 36 s to 72 s (spin-polarised) on 16 vCPUs (AMD EPYC), summing to 2.7 min.", "Our DFT code, r²SCANh relaxation (2 atoms, 1,024 k-points, 4 steps): 2.2 min on 16 vCPUs (Intel Xeon).", "Together these used 85 vCPU-minutes."]}}